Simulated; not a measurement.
{"step": "Rh(MeCp)* → Rh(cyclo[C(CH2)CHCHCHCH])* + H*", "abbreviations": {"MeCp": "methylcyclopentadienyl, C6H7"}, "face": "Rh(111)", "about": "Part of a network of reactions for the thermal atomic layer deposition of Rh on itself. The slab was cut from the crystal at rev-vdW-DF2's lattice (a = 3.811 Å), and is 6.6 Å thick, with its lowest 50% of atoms held. In rev-vdW-DF2's tests of this slab with Cl, CO and an adatom, a finer k-mesh than the energies' moved an energy of adsorption by up to 0.01 eV (0.6%), a wider cell (where the site was the same) by 0.04 eV (2.1%), and more held layers by 0.06 eV (3.0%), where the percentages are of those energies' mean size. The clean slab has no moment in rev-vdW-DF2, but r²SCAN+rVV10 has a magnetic state that is 3 meV an atom lower, which isn't used.", "method": "Plane-wave PAW DFT in our DFT code. rev-vdW-DF2 made the structures and vibrations, from starts that learned potentials proposed, and r²SCAN+rVV10, optB88-vdW and RPBE are single points on those structures. optB88-vdW is close kin to rev-vdW-DF2, so their agreement shows little, and RPBE has no dispersion, so it binds large fragments too weakly. A star marks what is adsorbed. Each fragment is alone in its cell on a clean face, where a film that grows is crowded and rough. Energies are electronic, with no zero-point energy unless they say so. The slab is Rh64, with its lowest 32 atoms held, in a cell of 1.01 nm² by 25 Å, with a dipole correction. Its k-mesh is 2×2 shifted for structures and 3×3 shifted for energies, which are extrapolated from a Gaussian smearing of 0.2 eV. Each energy had a search for lower electronic states. rev-vdW-DF2's also tested for a magnet, and the other methods have spin only where it found one. Wavenumbers are with the slab held still, so by the reduced mass the stretch of a bond to one of its atoms is too low, by up to about half where that atom is much the lighter. Reactants and products are each at their lowest found, and apart, from runs that aren't among those timed here. Atoms count as bonded within 1.22 times the sum of their covalent radii plus 0.1 Å, and hollows of different stacking aren't told apart.", "search": "The learned potential PET-MAD began 18 scans and 40 guesses with the bonds half made, and refined the lowest, which it also tried at 24 other places. Another learned potential climbed from 32 copies of the lowest tops. DFT tried 3 of the lowest paths, and a lower one may exist. Moves between sites and conformers are taken to be faster than the step. One calculator jumped between all these structures, which is the likely cause of any warning on its trajectory's energy.", "known_errors": ["Against 15 barriers of small molecules on Ru, Rh, Ir and NiAl, derived from measurements (three are those of functionals that match molecular beams, one of them RPBE), the mean absolute error was 0.41 eV (46% of the mean size) in rev-vdW-DF2, 0.50 (55%) in r²SCAN+rVV10, 0.35 (39%) in optB88-vdW and 0.16 (18%) in RPBE. On average rev-vdW-DF2 put the 7 from the gas 0.56 eV (77%) too low, the 5 splittings on the surface 0.29 eV (31%) too low and the 3 recombinations 0.28 eV (22%) too high. In rev-vdW-DF2, 29 differences between them of over 0.2 eV (0.87 on average) were 58% off, and 86% had the right sign. So rev-vdW-DF2 missed our pass mark (0.2 eV and 25%, with differences under 50% off and 85% right in sign). RPBE met it. Trends between faces are barely tested. No measured case had a halogen, a precursor or a large ligand, or was on Mo or a silicide.", "In all 26 whole reactions that were checked against tabulated enthalpies (of metal halides, carbonyls and RuO₄), all four methods put the way from the gaseous precursor to the film too far uphill, by a mean 1.6 to 1.9 eV a molecule (47% to 57% of the mean size). Their spread doesn't show this error, and how it's shared among the steps is unknown.", "A random 162 steps were searched again on PET-MAD alone, about three times as hard and from another seed. In rev-vdW-DF2 its top was over 0.1 eV lower (about 14% of a typical barrier) in 24, and that much higher in 11. Only 10 of the lower ones were converged saddles that lead to the products, and those were at most 0.5 eV lower.", "As a test of the program alone, VASP made r²SCAN+rVV10 single points on the same structures for 1099 steps of smaller fragments without spin. Its barriers differed from our DFT code's by a mean 0.004 eV (0.6% of their mean size), and by at most 0.03."], "outcome": "The top is a saddle that was converged on DFT's forces, with a negative curvature along its mode. DFT relaxations from its two sides gave the structures before and after it. Those could stop at 0.05 eV/Å, so either may be a shelf and no true minimum.", "top_above_the_reactants_eV": {"rev-vdW-DF2": 0.85, "r²SCAN+rVV10": 0.81, "optB88-vdW": 0.95, "RPBE": 1.2, "range": "0.39 eV, 41% of their mean size (0.14 eV without RPBE)"}, "reaction_energy_eV": {"rev-vdW-DF2": -0.25, "r²SCAN+rVV10": -0.43, "optB88-vdW": -0.08, "RPBE": 0.61, "range": "1.04 eV, 304% of their mean size (0.35 eV without RPBE)", "signs": "differ, but only by RPBE's"}, "rates": {"about": "By transition-state theory, at kT/h over the highest in free energy of the top and the two sides, with no tunnelling, diffusion or count of equivalent paths. Where two fragments meet, a constant is per site, and is to be multiplied by both coverages. The adsorbate's atoms vibrate harmonically on a rigid slab, with imaginary modes and those under 50 cm⁻¹ raised to that, which understates the entropy of what is loosely bound.", "°C": [200, 300, 400], "forward": {"rev-vdW-DF2_zero_point_change_to_the_top_eV": -0.17, "rev-vdW-DF2_prefactor_over_the_top_at_300_°C_per_s": "1.3e+12", "log10_rate_constant_per_s": {"rev-vdW-DF2": [4.9, 6.2, 7.1], "r²SCAN+rVV10": [5.2, 6.5, 7.4], "optB88-vdW": [3.8, 5.3, 6.4], "RPBE": [1.1, 3.1, 4.5], "range": [4.1, 3.4, 2.9], "range_without_RPBE": [1.4, 1.2, 1.0]}}, "backward": {"rev-vdW-DF2_zero_point_change_to_the_top_eV": 0.02, "rev-vdW-DF2_prefactor_over_the_top_at_300_°C_per_s": "9.1e+13", "log10_rate_constant_per_s": {"rev-vdW-DF2": [2.0, 4.2, 5.7], "r²SCAN+rVV10": [0.4, 2.8, 4.5], "optB88-vdW": [2.8, 4.8, 6.2], "RPBE": [7.4, 8.6, 9.5], "range": [7.0, 5.8, 5.0], "range_without_RPBE": [2.4, 2.0, 1.7]}}}, "in_rev-vdW-DF2": {"apart": {"Rh(MeCp)*": "Rh to 3 Rh", "Rh(cyclo[C(CH2)CHCHCHCH])*": "Rh to 4 Rh; C to 1 Rh (×5)", "H*": "H to 3 Rh"}, "along_the_path": {"before": {"eV_against_the_top_on_the_structures_mesh": -0.84, "parting_C2–H5_Å": 1.1, "bonded": "Rh to 3 Rh"}, "top": {"eV_against_the_top_on_the_structures_mesh": 0.0, "parting_C2–H5_Å": 1.53, "bonded": "Rh to 3 Rh; C to 1 Rh; H to 1 Rh"}, "after": {"eV_against_the_top_on_the_structures_mesh": -0.59, "parting_C2–H5_Å": 2.54, "bonded": "Rh to 3 Rh; C to 1 Rh; H to 3 Rh"}}, "at_the_top": {"bonds_to_the_slab_Å": {"Rh1–Rh(s)": [2.53, 2.53, 2.53], "C2–Rh(s)": [2.32], "H5–Rh(s)": [1.66]}, "own_bonds_Å": {"Rh1–C6": 2.19, "C2–C6": 1.48, "Rh1–C7": 2.19, "C6–C7": 1.45, "Rh1–C9": 2.23, "C7–C9": 1.43, "Rh1–C11": 2.23, "C9–C11": 1.43, "Rh1–C13": 2.18, "C6–C13": 1.45, "C11–C13": 1.43}, "bader_charge_e": 0.2, "bader_charges_e": {"Rh1": 0.24, "C2": -0.1, "C6": -0.04, "C7": -0.08, "C9": -0.08, "C11": -0.07, "C13": -0.08}, "work_function_eV": {"clean": 5.43, "with_it": 4.25}, "d_band_centre_of_the_bonded_atoms_when_clean_eV": -1.77, "largest_move_of_a_slab_atom_Å": 0.19, "wavenumbers_cm-1": "974i 56 66 70 90 137 158 280 296 317 342 361 480 532 600 650 712 777 794 804 852 870 896 991 1017 1029 1037 1091 1218 1223 1307 1343 1380 1390 1433 1674 2961 3012 3130 3132 3147 3158", "structure_Å": "Rh1 0.00 0.00 1.94; C2 2.78 1.52 2.51; H3 2.70 2.62 2.48; H4 3.72 1.25 3.00; H5 3.32 0.62 1.40; C6 1.61 0.88 3.14; C7 1.46 -0.51 3.49; H8 2.22 -1.28 3.34; C9 0.16 -0.71 4.05; H10 -0.24 -1.66 4.40; C11 -0.52 0.54 4.05; H12 -1.54 0.72 4.39; C13 0.35 1.52 3.47; H14 0.12 2.57 3.31; Rh(s) -1.45 -0.82 0.04; Rh(s) 1.35 -0.84 -0.02; Rh(s) -0.06 1.62 0.00; Rh(s) 2.67 1.56 0.19"}}, "doubts": ["Some of these results are doubtful; see the notes after them."], "notes_on_the_results": {"doubts": ["Rh(cyclo[C(CH2)CHCHCHCH])* has a ring that lies on the slab, and holds its Rh by only one carbon, so it's well on the way to splitting."]}, "run_times": ["a search for a fragment's poses with the learned potential PET-MAD (78 atoms): 486 s on 16 vCPUs (Intel Xeon).", "a search for a step's saddles with the learned potential PET-MAD (78 atoms): 674 s on 16 vCPUs (AMD EPYC).", "rev-vdW-DF2 search for a saddle and its ends in our DFT code, with the learned potential PET-MAD choosing the steps (78 atoms): 1,193 s on 16 vCPUs (Intel Xeon).", "rev-vdW-DF2 relaxation of a slab in our DFT code (64 atoms): 27 s on 16 vCPUs (AMD EPYC).", "rev-vdW-DF2 single point on a slab in our DFT code, with a search for lower electronic states, 3 runs (64 to 78 atoms): 18 to 447 s each on 16 vCPUs (AMD EPYC, Intel Xeon).", "r²SCAN+rVV10 single point on a slab in our DFT code, with a search for lower electronic states, 2 runs (64 to 78 atoms): 101 to 232 s each on 16 vCPUs (AMD EPYC, Intel Xeon).", "optB88-vdW single point on a slab in our DFT code, with a search for lower electronic states, 2 runs (64 to 78 atoms): 40 to 58 s each on 16 vCPUs (AMD EPYC).", "RPBE single point on a slab in our DFT code, with a search for lower electronic states, 2 runs (64 to 78 atoms): 29 to 63 s each on 16 vCPUs (AMD EPYC, Intel Xeon).", "searches for saddles and their ends with a learned potential, and not DFT (78 atoms): 13 s on one shared H100.", "rev-vdW-DF2 force constants of an adsorbate by finite differences in our DFT code, 3 runs (78 atoms): 516 to 649 s each on 16 vCPUs (AMD EPYC, Intel Xeon)."]}